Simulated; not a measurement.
{"film": "amorphous In–Zn oxide (In:Zn = 1:5)", "defect": "an oxygen vacancy", "series": "Oxygen vacancies in amorphous In–Zn oxide (In:Zn = 1:5), from site to site", "method": "Plane-wave PAW DFT in our DFT code, at the one k-point (¼, ¼, ¼) and at the film's own fixed lattice. r²SCAN found the structures, with the middle of a smooth cutoff at 330 eV in the searches and then at 540 eV. HSE06, DD-PBE0 and HISS are single points at those structures, at 510 eV. DD-PBE0 has 1/ε∞ = 0.253 of exact exchange, by the film's calculated ε∞, and HISS is a double range-separated hybrid. An even number of electrons was relaxed without spin, and then tested for a lower magnetic state in r²SCAN, but in the hybrids only at saddles with a narrow gap. \"HSE06, relaxed\" is no single point, but has each structure converged again in HSE06. At each charge DFT relaxed starting structures about the site, and for a full shell that stayed there a learned potential proposed more. The lowest form at the site was taken, which needn't be the lowest in the cell. Where hops were searched, it then settled, step by step, into any lower minimum that it reaches with its electrons kept, either over less than 0.2 eV or, if that minimum is no hop away, by a way no higher than its lowest hop. Values are for the settled form unless they say otherwise. A vacancy lies at that O site of the perfect film which is left over when all O are matched to those by the least movement, so it can move while trapped electrons stay on some of the same metals. An ionised one often settles at another site, and its main level then includes that move. Annealing, which wasn't done, would let an ionised one find lower sites and the glass close up further about it, and so raise its levels. A formation energy has the Fermi level at the conduction edge, counts O from ½O₂ and H from ½H₂ at rest, and has Kumagai and Oba's correction for a charge's images. A level (q/q′) is the Fermi level at which those charges tie. Levels are counted from the same method's conduction edge in the perfect cell, with its atoms at rest, so a negative one is in the gap and a positive one in the band. That edge is at Γ, from a 2×2×2 mesh. Electrons that spread over more than a quarter of the atoms are the band's, and give no value. Atoms' shares and charges, lengths and harmonic wavenumbers are r²SCAN's. A free energy adds the ideal gas and three modes for each atom that comes or goes, and no other change in the film's vibrations or edges. To see whether the glass itself had relaxed, each full shell's form was undone, with any missing O put back in the best of up to 25 holes. A form one hop away wasn't, and may include such a gain. It's the end of one of the lowest few hops, and others may end lower. In, Ga and Zn count as bonded to O within 2.65, 2.35 and 2.5 Å, and to H within 2.45, 2.2 and 2.25. A bond to O is broken or made if it passes that by 0.15 Å on both sides. Coordinates are in Å from the O, the vacant site, the H or the middle of two H.", "film's_making": "The film is modelled by 6 cubic, periodic and stoichiometric cells of 150 atoms, with no surface and no hydrogen of their own. A learned potential cooled each from a melt, at 30 K/ps from 1,900 to 700 K, at no pressure. Most compositions were cooled more slowly, but those like this one then tend to crystallise. 2 more of this film's cells were dropped for beginning to crystallise. r²SCAN relaxed the cells to zero pressure, though a cube keeps a shear stress of about 1 GPa, and aged them: it put a vacancy (neutral, and +2) or a proton at each O, or a hydride beside each metal atom, relaxed, undid that and relaxed again, and kept any form that was over 0.04 eV lower with no O–O or metal–metal bond. A wider search can still find lower ones. A sputtered or ALD film isn't made so, and its structure may differ.", "known_errors": "At 34 sites r²SCAN's search was repeated with twice the effort and another seed. Of their 60 forms, 49 kept their energy within 0.05 eV. Seven came out lower, by up to 0.4 eV (about 30% of r²SCAN's gap), and four higher, by up to 0.75. Forms in five compositions were relaxed again in cells eight times as large, in r²SCAN at the lower cutoff and with no new search. Some bare vacancies then gave their electrons to the band, and fell by 0.4 to 1.5 eV (30% of r²SCAN's gap or more), so the small cell can hold forms that a film wouldn't. They were all three neutral ones whose filled level lay within 0.3 eV of the conduction edge, three of 13 from there to 0.7, and seven of nine at +1 within 0.6, but none of 13 deeper forms. With electrons kept at the defect, 39 levels moved by 0.05 eV (root mean square; 4% of that gap), and 81 formation energies by 0.06, but 20 others, in which more than five atoms move over 0.5 Å, by 0.18 (15%). At the same structures, 16 r²SCAN levels differed in VASP by 0.04 eV, and 40 formation energies by 0.07 (root mean squares; 3 and 5% of the gap). From each method's conduction edge, 29 levels lay on average 0.57 eV higher in r²SCAN than in the RPA with G₀W₀'s edge, and 0.40 higher in HSE06 (19 and 14% of G₀W₀'s gap). DD-PBE0's and HISS's differed from the RPA's by 2 and 5% of it (root mean squares), though their gaps are 17% wider. Where the ionised vacancy barely stays at its site, how far it settles depends on the search. ", "lab_check": "We found no measured thermodynamic level or formation energy of this defect in an amorphous film, so those and their trends with composition are unchecked. In crystalline ZnO, each method makes the vacancy deep, with no stable +1 charge, as is observed. Its filled level's depth there was 32% (1.0 eV) less than its absorption peak's energy in HSE06, which misses our bar of 0.8 eV, and 9 to 11% less in DD-PBE0 and HISS. With no bar set, 53 neutral vacancies' filled levels in amorphous InGaZnO₄ were compared with the mean optical depths of states in two sorts of transistor, which were put down to vacancies only by comparison with DFT. On average HSE06's were 17 and 31% too shallow, DD-PBE0's 36 and 13% too deep, and HISS's within 15%. HSE06's gap of amorphous InGaZnO₄ is 21% under measured ones, and DD-PBE0's and HISS's are 8 to 9% over.", "cell": {"atoms": "In12 Zn60 O78", "side_Å": 12.24, "film's_density_g/cm³": 5.92}, "site": "cell 2, site 143 (InZn3), an O that was chosen at random, apart from its cell's others", "that_O_in_the_perfect_film": {"its_metals_(and_how_many_O_each_has)": "Zn at 1.96 Å (4 O), Zn at 1.98 Å (4 O), Zn at 2.00 Å (4 O), In at 2.23 Å (5 O)", "Bader_charge_e": -1.28, "electron's_potential_energy_over_the_mean_at_O_eV": -0.1, "atoms_within_3.5_Å_xyz": "O 0.00 0.00 0.00; Zn -0.56 -1.78 -0.60; Zn 1.43 0.68 -1.18; Zn 0.53 0.05 1.93; In -1.77 1.19 0.64; O -1.30 2.06 -1.31; O 1.20 -2.64 -0.39; O -0.58 1.72 2.30; O -1.28 -1.44 -2.34; Zn -1.80 0.49 -2.46; O 2.41 0.21 1.93; O -0.53 -1.20 2.89; Zn 2.83 -1.65 -0.68; O 1.15 0.22 -3.16; O -3.06 -0.35 1.38; O 2.07 2.49 -1.14"}, "cell's_gap_eV": {"r²SCAN": 0.86, "HSE06": 1.95, "DD-PBE0": 2.67, "HISS": 2.81, "HSE06, relaxed": 1.99}, "calculated_static_permittivity_in_the_correction": 12.1, "charges": [{"charge": "+2", "starting_structures": "28, of which 3 went to another place or bonding", "has_settled_at_another_O_site": {"its_metals_(and_how_many_O_each_has)": "Zn at 1.95 Å (5 O), Zn at 1.96 Å (4 O), Zn at 2.01 Å (4 O), Zn at 2.33 Å (5 O)", "Bader_charge_e": -1.27, "electron's_potential_energy_over_the_mean_at_O_eV": 0.78}, "from_the_chosen_site_Å": 5.47, "film's_change": {"furthest_move": "O by 2.97 Å", "move_over_0.5_Å": "3 O and 1 Zn", "bonds_broken": "6 Zn–O", "bonds_made": "1 In–O and 6 Zn–O"}, "atoms_within_3.5_Å_xyz": "Zn 1.47 0.71 1.12; O 1.38 1.81 -0.59; O -0.16 0.60 2.27; Zn -1.16 -1.00 1.81; Zn -0.56 2.19 -0.82; Zn 1.14 -2.27 0.03; O 0.74 -1.63 -1.81; O -2.39 1.34 -0.34; O 2.13 -1.13 1.39; O -0.51 -2.70 1.21; Zn -1.19 -1.81 -2.32; Zn -3.12 -0.53 -0.39; Zn 1.34 -0.21 -3.07; O -3.02 -0.60 1.61", "formation_energy_eV": {"r²SCAN": 1.25, "HSE06": 1.43, "DD-PBE0": 2.07, "HISS": 2.38, "HSE06, relaxed": 1.46}, "of_which_the_images'_correction_in_r²SCAN_eV": 0.48, "formation_energy_at_the_chosen_site,_before_it_settles_eV": {"r²SCAN": 3.5, "HSE06": 3.74, "DD-PBE0": 4.39, "HISS": 4.7, "HSE06, relaxed": 3.76}}, {"charge": "+1", "starting_structures": "4, of which 4 gave electrons to the conduction band", "no_form": "r²SCAN found none here, and the hybrids weren't tried."}, {"charge": "0", "starting_structures": "39", "trapped_electrons": {"of_the_highest_filled_level": "Zn with 3 O has 15% (and gains 0.48 e), Zn with 3 O has 11% (and gains 0.33 e), In with 4 O has 7% (and gains 0.31 e)", "closest_of_those_metals": "Zn–Zn at 2.66 Å, against 3.31 in the perfect film"}, "film's_change": {"furthest_move": "Zn by 0.59 Å", "move_over_0.5_Å": "1 Zn"}, "atoms_within_3.5_Å_xyz": "Zn -0.57 -1.43 -0.43; Zn 0.39 -0.08 1.66; In -1.79 1.05 0.66; Zn 1.90 0.78 -1.56; O -1.19 1.96 -1.26; O 1.12 -2.52 -0.37; O -0.54 1.69 2.26; O -1.18 -1.40 -2.25; O 2.26 0.15 1.87; Zn -1.79 0.49 -2.46; O -0.56 -1.17 2.94; Zn 2.82 -1.67 -0.70; O -2.10 -2.79 0.17", "trapped_electrons'_Kohn–Sham_level_eV": {"r²SCAN": -0.3, "HSE06": -0.91, "DD-PBE0": -1.58, "HISS": -1.39, "HSE06, relaxed": -0.92}, "formation_energy_eV": {"r²SCAN": 3.78, "HSE06": 3.55, "DD-PBE0": 3.57, "HISS": 3.97, "HSE06, relaxed": 3.54}, "a_lower_form_one_hop_away": {"hop": "the vacancy moves", "barrier_in_r²SCAN_eV": 1.91, "formation_energy_eV": {"r²SCAN": 3.47, "HSE06": 3.22, "DD-PBE0": 3.25, "HISS": 3.74, "HSE06, relaxed": 3.21}}}], "level_(+2/0)_from_the_conduction_edge_eV": {"r²SCAN": 1.26, "HSE06": 1.06, "DD-PBE0": 0.75, "HISS": 0.8, "HSE06, relaxed": 1.04}, "that_level_with_the_lower_forms_one_hop_away_eV": {"r²SCAN": 1.11, "HSE06": 0.89, "DD-PBE0": 0.59, "HISS": 0.68, "HSE06, relaxed": 0.88}, "stable_charge_at_the_conduction_edge,_before_any_hop": {"r²SCAN": "+2", "HSE06": "+2", "DD-PBE0": "+2", "HISS": "+2", "HSE06, relaxed": "+2"}, "those_methods_agree_on_it": true, "levels_with_every_charge_at_the_chosen_site_eV": {"(+2/0)": {"r²SCAN": 0.14, "HSE06": -0.1, "DD-PBE0": -0.41, "HISS": -0.36, "HSE06, relaxed": -0.11}}, "notes": ["At charge +2, the film doesn't go back once the defect is undone, but in r²SCAN stays 0.12 eV over where it began."], "note_on_the_runs": "A run of rough relaxations has up to four, with the time of all and the steps of the longest.", "run_times": ["rough r²SCAN relaxations of a search, in our DFT code, 31 runs (149 to 150 atoms): 68 to 808 s each on 4 vCPUs (AMD EPYC, Intel Xeon).", "relaxations with a learned potential, and not DFT, 2 runs (149 atoms): 4 to 5 s each on one shared H100.", "r²SCAN relaxation and single point, in our DFT code, 5 runs (149 to 150 atoms): 137 to 600 s each on 8 vCPUs (AMD EPYC, Intel Xeon).", "single points in HSE06, DD-PBE0, HISS, with the search for lower states, in our DFT code, 3 runs (149 atoms): 506 to 675 s each on 16 vCPUs (AMD EPYC, Intel Xeon).", "HSE06 relaxation and single point, in our DFT code, 2 runs (149 atoms): 313 to 511 s each on 16 vCPUs (AMD EPYC, Intel Xeon).", "HSE06 relaxation and single point, in our DFT code, 2 runs (149 to 150 atoms): 20 to 25 s each on one H100.", "the molecule O₂ in each method, in our DFT code (2 atoms): 44 s on one H200.", "r²SCAN force constants by finite differences, in our DFT code (150 atoms): 258 s on 8 vCPUs (Intel Xeon).", "single points in HSE06, DD-PBE0, HISS, with the search for lower states, in our DFT code (150 atoms): 47 s on one H100.", "single points in r²SCAN, HSE06, DD-PBE0, HISS, with the search for lower states, in our DFT code (150 atoms): 101 s on one H100.", "single points in HSE06, with the search for lower states, in our DFT code (150 atoms): 36 s on one H100."]}